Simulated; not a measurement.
{"formula": "HfZrO4", "space_group": "Cmmm", "property": "a dopant's or impurity's charge states, levels and formation energy", "of": {"defect": "K on Zr's site"}, "series": ["Guests on Zr's site in HfZrO4 (Cmmm)", "K on Zr's site in different crystals"], "results": {"r²SCAN": {"method": {"name": "r²SCAN supercell at one k-point, searched from several starting structures in PBEsol, corrected for its size, and set against HSE06's band edges, with the energies of the states that are stable or nearly so from a larger supercell of 144 atoms", "program": "VASP 6.6.1 for the supercells and the alignment of the band edges, and our DFT code for the host's permittivities, gap in HSE06 and competing phases, with our own scripts for the search, the relaxations and the size correction", "known_error": "As it's run here, against 16 measured levels of s and p elements on a site (12 in Si or Ge), this method was 0.09 eV off on average, or 7% of the gap (34% at worst), where guessing mid-gap is 31% off. That passed our mark. It gave no value for 2 more. The tests of the method as it's run here weren't blind: the calculation, and our rules for which values count, were refined after results on those cases had been seen, though nothing was fitted to them. Localised holes have come out as much as 0.8 eV too deep, which for Zn in Ga₂O₃ was 108% of the measured depth. Formation energies were checked only for 8 interstitial 3d metals in Si, and were 0.43 eV (16%) from measured ones on average, and mostly too low.", "formation_energies": "They are VASP's, all raised by 0.15 eV, which is our DFT code's difference from it on single points at a charge of −3, each with its own elements. That is because VASP's PAW files here are lighter."}, "values": {"host_band_gap_in_HSE06_eV": 5.3, "stable_charges": null, "transition_levels": [{"charges": "0/-2", "above_valence_band_eV": null, "below_conduction_band_eV": null}, {"charges": "-2/-3", "rests_on": "the carrier's orbital in the distorted cell without it, which avoids self-interaction", "above_valence_band_eV": 1.1, "below_conduction_band_eV": 4.2, "kind": "hole localised at the defect"}], "formation_energy_with_fermi_level_at_valence_band_top_eV": {"0": null, "-1": 8.21, "-2": 8.62, "-3": 9.73}, "formation_energy_with_fermi_level_in_mid_gap_eV": 1.78, "growth_for_these_energies": {"favours_the_defect": "most", "chemical_potentials_from_elements_at_0_K_eV": {"K": -2.19, "Zr": -9.04}, "in_equilibrium_with": ["the phases into which the crystal would decompose, in its place", "O₂ gas at 1000 K and 1 bar", "solid K₄Hf₅O₁₂ from the Materials Project", "solid ZrO₂ from the Materials Project", "solid HfO₂ from the Materials Project"]}, "unpaired_electrons": {"-2": 1, "-3": 0}, "capture_of_a_carrier": {"charge_before": -2, "captures": "electron", "zero_phonon_line_eV": 4.2, "relaxation_energy_eV": 1.44, "mean_phonon_energy_meV": 52, "huang_rhys_factor": 27.9, "classical_barrier_to_nonradiative_capture_eV": 1.32, "emission_peak_if_radiative_eV": 2.75, "emission_width_at_300_K_eV": 0.74}}, "bader_charges": {"method": "Bader's partition of r²SCAN's density in our DFT code, on VASP's structures and spins, in units of e. They are usually much smaller than formal charges.", "by_the_cell's_charge": {"+1": {"guest": 0.82, "atom_that_it_replaces": 2.72, "nearest_neighbours": [{"element": "O", "count": 6, "mean_charge": -0.99, "in_the_perfect_crystal": -1.36}]}, "−3": {"guest": 0.8, "atom_that_it_replaces": 2.72, "nearest_neighbours": [{"element": "O", "count": 6, "mean_charge": -1.31, "in_the_perfect_crystal": -1.36}]}}}, "second_code": {"method": "Our DFT code repeated the stable states in r²SCAN as single points on VASP's structures and spins, with its own PAW files and its own energies of the elements. It then searched each for a lower electronic state, with the spin free and the atoms held. The structures, the band edges, any change in a larger supercell and any hydrogen-like estimate are taken from the first calculation, so those aren't checked. For a localised carrier only the closed shell at its structure was repeated, since its energy is taken from that.", "levels_above_valence_band": {"(−2/−3)": {"VASP_eV": 1.1, "dft_eV": 1.13, "difference_as_percent_of_the_gap": 0.5}}, "formation_energy_from_the_elements_in_mid_gap": {"VASP_eV": 8.49, "dft_eV": 8.64, "difference_as_percent": 1.7}, "search_by_charge": {"+1": "It found no state more than 0.05 eV lower.", "−3": "It found no state more than 0.05 eV lower."}}}, "HSE06": {"method": {"name": "HSE06 supercell at one k-point, with the atoms relaxed from where r²SCAN left them after a search in PBEsol, and from its own state with a further hole, and corrected for its size, with r²SCAN's changes of energy in a larger supercell of 144 atoms", "program": "Our DFT code, after the semilocal runs in VASP 6.6.1, with our own scripts for the search, the relaxations and the size correction", "known_error": "As it's run here, against 18 measured levels of s and p elements on a site (13 in Si or Ge), this method was 0.08 eV off on average, or 9% of the gap (36% at worst), and mostly too high, where guessing mid-gap is 32% off. That passed our mark. The tests of the method as it's run here weren't blind: the calculation, and our rules for which values count, were refined after results on those cases had been seen, though nothing was fitted to them. It usually binds a localised hole less deeply than the study in r²SCAN does."}, "values": {"host_band_gap_eV": 5.36, "stable_charges": [1, 0, -3], "transition_levels": [{"charges": "+1/0", "above_valence_band_eV": 0.83, "below_conduction_band_eV": 4.52}, {"charges": "0/-3", "above_valence_band_eV": 1.07, "below_conduction_band_eV": 4.29}], "further_charges_may_be_stable": true}}, "DD-RSH-CAM": {"method": {"name": "DD-RSH-CAM supercell at one k-point, with the atoms relaxed from where r²SCAN left them after a search in PBEsol, and from its own state with a further hole, and corrected for its size, with r²SCAN's changes of energy in a larger supercell of 144 atoms", "program": "Our DFT code, after the semilocal runs in VASP 6.6.1, with our own scripts for the search, the relaxations and the size correction", "known_error": "As it's run here, against 16 measured levels of s and p elements on a site (13 in Si or Ge), this method was 0.10 eV off on average, or 10% of the gap (42% at worst), and mostly too high, where guessing mid-gap is 31% off. That passed our mark. It gave no value for 2 more. The tests of the method as it's run here weren't blind: the calculation, and our rules for which values count, were refined after results on those cases had been seen, though nothing was fitted to them. Localised holes have come out over 1 eV too deep, which for Li in MgO is over 150% of the measured depth."}, "values": {"host_band_gap_eV": 6.52, "stable_charges": [1, 0, -2, -3], "further_charges_may_be_stable": true, "transition_levels": [{"charges": "+1/0", "above_valence_band_eV": 1.76, "below_conduction_band_eV": 4.76}, {"charges": "0/-2", "above_valence_band_eV": 1.82, "below_conduction_band_eV": 4.7}, {"charges": "-2/-3", "above_valence_band_eV": 1.88, "below_conduction_band_eV": 4.64}]}}}, "agreement": "The functionals HSE06 and DD-RSH-CAM agree that this defect can turn positive (a donor level) or negative (an acceptor level), but not on its charges: in HSE06 it is stable at a charge of +1, 0 and −3; in DD-RSH-CAM at +1, 0, −2 and −3. A level counts here however deep it is, and needn't dope the crystal. Further charges may be stable in each. The defect has no settled list of charges in r²SCAN. Of the levels that can be compared, (+1/0) differs most: HSE06 and DD-RSH-CAM put it 15% and 27% of the way up their gaps, and differ by 12% of the gap. Levels that aren't settled in r²SCAN are left out of this comparison, and may differ more. These results aren't independent: the hybrids start from r²SCAN's structures and spins, from each other's, or from their own with a further hole, and try no other charge, and r²SCAN takes HSE06's band edges. At a charge of +1 their spins differ, with a net moment of 0 μB in r²SCAN, 0 μB in HSE06 and 2 μB in DD-RSH-CAM.", "formation_energy_from_the_elements_in_mid_gap": {"about": "The guest comes from its element at 0 K, and any atom that it replaces returns to its own, so no compound limits their chemical potentials. The Fermi level is in the middle of HSE06's gap, and each method has its own lowest charge there. The elements have r²SCAN's structures and magnetic orders in each method, but for weak moments and moves worth under 0.05 eV, and any change that r²SCAN found in a larger supercell is added in each, unless the notes on HSE06 say otherwise. Unless it's noted otherwise, the r²SCAN and rev-vdW-DF2 values are VASP's, shifted by our DFT code's difference from it on single points in r²SCAN. The HSE06 value comes from the same code and supercells as its levels, with no dispersion forces. The rev-vdW-DF2 value comes from single points in VASP on r²SCAN's structures and spins, at each charge within 0.5 eV of the lowest in r²SCAN. HSE06's and rev-vdW-DF2's formation energies haven't been checked against measurements. HSE06's value rests on elemental Zr, and a hybrid is poorly suited to a metal with partly filled d bands.", "r²SCAN": {"program": "VASP, shifted towards our DFT code", "charge": -3, "energy_eV": 8.64}, "HSE06": {"program": "our DFT code", "charge": -3, "energy_eV": 8.83, "by_charge_with_fermi_level_at_valence_band_top_eV": {"+1": 12.82, "0": 13.66, "−3": 16.86}}, "rev-vdW-DF2": {"program": "VASP, shifted towards our DFT code", "charge": -3, "energy_eV": 8.07}, "agreement": {"on_the_sign": "they agree", "spread_eV": 0.76, "spread_as_percent_of_the_mean_size": 9}}, "explaining_quantities": {"about": "These are for the first supercell, and the charges that came out stable, except those whose energy is only an estimate. Each functional relaxes from the last one's structure, and stops once it's predicted to gain under 8 meV more (16 in r²SCAN, after its first step), so distances may be a few hundredths of an Å off its own minimum, or still the last one's. One k-point can split bonds that should be equal, by as much as 6% for a soft centre in a narrow gap, and so a splitting of that size doesn't show a real distortion. A guest's move off its site may be false too. Orbitals are Kohn–Sham ones at the supercell's one k-point, which misses the band edges, and count from that functional's own valence-band top with no correction for the cell's charge, so they aren't transition levels. The nearest atoms needn't all be bonded.", "host_band_edges_on_r²SCAN's_structure_with_the_mean_potentials_aligned": {"r²SCAN": {"valence_band_top_eV": 0.0, "conduction_band_bottom_eV": 4.17}, "HSE06": {"valence_band_top_eV": -0.7, "conduction_band_bottom_eV": 4.59}}, "host_static_permittivity_in_r²SCAN_principal_values": [27.3, 30.3, 32.2], "r²SCAN": {"moments_and_shares": "within VASP's atomic spheres", "nearest_atoms_of_the_replaced_atom_Å": {"O": [2.11, 2.11, 2.11, 2.11, 2.11, 2.11]}, "by_charge": {"+1": {"is_settled": false, "nearest_atoms_Å": {"O": [2.35, 2.37, 2.47, 2.49, 2.54, 2.55]}, "guest_off_its_site_Å": 0.41, "largest_move_of_a_host_atom_Å": 1.66, "the_cell's_moment_μB": 0, "highest_filled_orbital": {"eV": -0.13, "percent_on_the_guest": 0}, "lowest_empty_orbital": {"eV": 1.88, "percent_on_the_guest": 2}}, "-2": {"is_settled": false, "nearest_atoms_Å": {"O": [2.34, 2.35, 2.4, 2.41, 2.47, 2.53]}, "guest_off_its_site_Å": 0.3, "largest_move_of_a_host_atom_Å": 0.59, "percent_of_the_trapped_carrier_on_the_guest": 5}, "-3": {"is_settled": false, "no_atom_moved_in_this_functional": true, "nearest_atoms_Å": {"O": [2.32, 2.33, 2.43, 2.44, 2.44, 2.44]}, "guest_off_its_site_Å": 0.02, "largest_move_of_a_host_atom_Å": 0.35, "the_cell's_moment_μB": 0, "highest_filled_orbital": {"eV": -0.1, "percent_on_the_guest": 0}, "lowest_empty_orbital": {"eV": 4.31, "percent_on_the_guest": 0}}}}, "HSE06": {"moments_and_shares": "Hirshfeld's and Voronoi's, in our DFT code", "nearest_atoms_of_the_replaced_atom_Å": {"O": [2.1, 2.1, 2.1, 2.1, 2.11, 2.11]}, "by_charge": {"+1": {"nearest_atoms_Å": {"O": [2.36, 2.37, 2.47, 2.5, 2.51, 2.57]}, "guest_off_its_site_Å": 0.41, "largest_move_of_a_host_atom_Å": 1.67, "the_cell's_moment_μB": 0, "highest_filled_orbital": {"eV": -0.12, "percent_on_the_guest": 0}, "lowest_empty_orbital": {"eV": 4.66, "percent_on_the_guest": 2}}, "0": {"nearest_atoms_Å": {"O": [2.31, 2.33, 2.36, 2.42, 2.52, 2.56]}, "guest_off_its_site_Å": 0.46, "largest_move_of_a_host_atom_Å": 1.46, "the_cell's_moment_μB": 1, "moment_on_the_guest_μB": 0.02, "highest_filled_orbital": {"eV": -0.09, "percent_on_the_guest": 0}, "lowest_empty_orbital": {"eV": 2.63, "percent_on_the_guest": 2}}, "-3": {"nearest_atoms_Å": {"O": [2.33, 2.33, 2.44, 2.44, 2.44, 2.44]}, "guest_off_its_site_Å": 0.01, "largest_move_of_a_host_atom_Å": 0.36, "the_cell's_moment_μB": 0, "highest_filled_orbital": {"eV": -0.12, "percent_on_the_guest": 0}, "lowest_empty_orbital": {"eV": 5.47, "percent_on_the_guest": 0}}}}, "DD-RSH-CAM": {"moments_and_shares": "Hirshfeld's and Voronoi's, in our DFT code", "nearest_atoms_of_the_replaced_atom_Å": {"O": [2.09, 2.09, 2.09, 2.09, 2.11, 2.11]}, "by_charge": {"+1": {"nearest_atoms_Å": {"O": [2.3, 2.34, 2.35, 2.45, 2.52, 2.62]}, "guest_off_its_site_Å": 0.54, "largest_move_of_a_host_atom_Å": 1.43, "the_cell's_moment_μB": 2, "moment_on_the_guest_μB": 0.04, "highest_filled_orbital": {"eV": -0.13, "percent_on_the_guest": 0}, "lowest_empty_orbital": {"eV": 4.01, "percent_on_the_guest": 5}}, "0": {"nearest_atoms_Å": {"O": [2.31, 2.34, 2.34, 2.41, 2.52, 2.56]}, "guest_off_its_site_Å": 0.43, "largest_move_of_a_host_atom_Å": 1.5, "the_cell's_moment_μB": 1, "moment_on_the_guest_μB": 0.01, "highest_filled_orbital": {"eV": -0.1, "percent_on_the_guest": 0}, "lowest_empty_orbital": {"eV": 4.34, "percent_on_the_guest": 3}}, "-2": {"nearest_atoms_Å": {"O": [2.34, 2.35, 2.41, 2.41, 2.46, 2.51]}, "guest_off_its_site_Å": 0.21, "largest_move_of_a_host_atom_Å": 0.53, "the_cell's_moment_μB": 1, "moment_on_the_guest_μB": 0.03, "highest_filled_orbital": {"eV": -0.12, "percent_on_the_guest": 0}, "lowest_empty_orbital": {"eV": 3.79, "percent_on_the_guest": 3}}, "-3": {"nearest_atoms_Å": {"O": [2.35, 2.35, 2.45, 2.45, 2.45, 2.45]}, "guest_off_its_site_Å": 0.01, "largest_move_of_a_host_atom_Å": 0.37, "the_cell's_moment_μB": 0, "highest_filled_orbital": {"eV": -0.12, "percent_on_the_guest": 0}, "lowest_empty_orbital": {"eV": 6.64, "percent_on_the_guest": 0}}}}}, "structure": {"host": {"relaxed_in": "r²SCAN", "relaxed_by": "our DFT code", "cell": {"a": 6.855, "b": 6.871, "c": 3.238}, "sites": [["Hf", "2a", 0, 0, 0], ["Zr", "2c", 0.5, 0, 0.5], ["O", "4g", 0.3043, 0, 0], ["O", "4j", 0, 0.1935, 0.5]], "starting_structure": "a calculated one from the Materials Project"}, "defect_in_r²SCAN": {"supercell_vectors_Å": [[6.855, -6.871, 0.0], [-6.855, -6.871, 0.0], [0.0, 0.0, -9.715]], "the_16_nearest_atoms_from_the_guest_by_charge_Å": {"+1, not settled": [["O", 1.26, 0.34, 1.95], ["O", 1.25, 0.32, -1.99], ["O", -1.73, 0.2, 1.75], ["O", -0.3, 2.48, -0.04], ["O", -1.56, -1.68, -1.09], ["O", -1.77, -0.48, -1.78], ["Zr", -0.32, 0.27, 3.12], ["O", 3.12, -0.99, -0.03], ["Zr", -0.14, 0.25, -3.36], ["Hf", 3.18, 0.33, 1.62], ["O", 3.19, 1.67, -0.05], ["Hf", 3.18, 0.32, -1.67], ["O", -0.27, -1.92, 3.11], ["O", -0.17, -1.9, -3.28], ["Hf", -0.3, -3.43, 1.73], ["Hf", -0.12, -3.39, -1.87]], "-2, not settled": [["O", 0.31, 2.31, 0.08], ["O", 0.32, -2.32, 0.09], ["O", -1.27, -0.01, 2.03], ["O", -1.35, -0.26, -1.98], ["O", 1.71, 0.01, -1.78], ["O", 1.7, 0.0, 1.87], ["Zr", 0.38, -0.02, -3.23], ["Zr", 0.27, -0.02, 3.25], ["O", -3.09, 1.31, 0.07], ["O", -3.18, -1.32, 0.1], ["Hf", -3.2, -0.01, 1.74], ["Hf", -3.33, 0.02, -1.51], ["Hf", 0.3, -3.45, -1.51], ["O", 0.25, 2.11, -3.12], ["Hf", 0.3, 3.46, -1.51], ["Hf", 0.29, 3.43, 1.7]], "-3, not settled": [["O", 0.01, 2.32, 0.0], ["O", 0.03, -2.33, 0.0], ["O", -1.49, -0.02, -1.92], ["O", -1.49, -0.02, 1.93], ["O", 1.51, -0.01, -1.92], ["O", 1.51, 0.0, 1.92], ["Zr", 0.01, -0.01, -3.22], ["Zr", 0.01, 0.0, 3.22], ["O", -3.4, 1.32, 0.0], ["O", -3.41, -1.33, 0.0], ["O", 3.44, 1.32, 0.0], ["O", 3.44, -1.33, 0.0], ["Hf", -3.42, 0.0, -1.63], ["Hf", -3.42, 0.0, 1.63], ["Hf", 0.02, 3.44, -1.6], ["Hf", 0.02, -3.45, 1.6]]}}}, "notes": {"on all the methods": ["Charges from +1 to −3 were calculated, in a supercell of 72 atoms whose images lie 9.7 Å apart. There, at one mean-value k-point, away from Γ, VASP relaxed 68 defect structures with PBEsol, and then, with r²SCAN, the best at each charge that the defect held. A relaxation stops, often at its first step in the second functional, once it is predicted to gain under 4 meV more in the first or 8 meV in the second (16 after its first step), and that gain is counted. One that runs out of steps may have up to 50 meV left. The size correction (after Kumagai and Oba) uses a static permittivity of 27 to 32 by axis. Of the structures in PBEsol, 40 began from random distortions, at charges of +1, 0, −1 and −3, and 35 of these came to no usable end. Where PBEsol left other forms near the best there, the lowest few were relaxed in r²SCAN too. Last, one in PBEsol began from the best structure of a nearby charge. That stage found no clearly lower state that is counted.", "Only the nearest neighbours are listed, so longer bonds may be left out.", "Every value leaves out spin–orbit coupling, which in r²SCAN hardly changes the host's gap.", "The host was relaxed with its symmetry kept. On a coarser k-mesh that both codes took, VASP's gap with the supercell's PAW files differs from our DFT code's in HSE06 by −0.014 eV (−0.3%), and in DD-RSH-CAM by −0.007 eV (−0.1%).", "DD-RSH-CAM's share of exact exchange comes from the electronic permittivity in r²SCAN, and wasn't made self-consistent. Fitted to the screening in the random-phase approximation on r²SCAN's bands, its inverse range is 1.44 Å⁻¹.", "The search can still miss a lower structure. In 91 settled defects of a random sample, twelve further random starting structures at each charge that they held lowered the least energy at some Fermi level by over 0.1 eV in 11, in r²SCAN's first supercell. The median of those falls was 0.4 eV (17% of the gap), and the largest 1.9 eV. Counting unstable charges too, 27 of 424 states fell by over 0.1 eV. This record's values include no such further random structures.", "To scale any error here, 0.1 eV is 1.9% of this crystal's gap in HSE06. The tests and other runs of ours that the methods' notes cite mostly used earlier builds of the programs."], "on r²SCAN": ["Aligned by the mean electrostatic potential, HSE06's valence-band top lies 0.70 eV below r²SCAN's, and its conduction-band bottom 0.42 eV above r²SCAN's, whose gap is 4.17 eV with the supercell's settings. Unless it is said below, a deep level stays put while those edges move, so its depth changes by that edge's shift.", "With r²SCAN, VASP also relaxed the states that are stable or nearly so in a larger supercell, of 144 atoms whose images lie 13.7 Å apart, and corrected them likewise. That changed their energies by −0.08 eV at +1, −0.13 eV at −1, −0.03 eV at −2 with the hole trapped and +0.06 eV at −3. The results include those changes, while the structures and the relaxation that follows a capture are the first cell's. Any other charge takes the change of the nearest one that was repeated without a trapped carrier. Counting from the valence-band top, the first cell alone gave (+1/−2) unsettled at 0.79 eV; (−2/−3) at 1.01 eV.", "The level (0/−2) isn't settled: at a charge of 0, its hole might trap itself in so polar a crystal, and no distortion that would trap it was calculated. At the level (−2/−3) the hole is localised on a single O (one with 1 Hf, 1 K and 1 Zr neighbours). Its energy is taken from the orbital that it empties, in the distorted cell with that orbital filled, since r²SCAN would spread it out, and moves with the valence-band top from r²SCAN to HSE06.", "At a charge of −3, it has 6 O at 2.32 to 2.44 Å, where Zr had 6 O at 2.10 Å. At a charge of +1, it has 6 O at 2.35 to 2.55 Å, where Zr had 6 O at 2.10 Å, and lies 0.4 Å off the site, and one O atom has moved 1.7 Å off its site, and two O have formed a bond of 1.40 Å. At a charge of −2 the defect has the localised hole. 63% of its orbital is on one O, with 19% on another O nearby. The first O's bond to Hf, of 1.95 Å, lengthens by 0.11 Å, its bond to Zr, of 1.99 Å, lengthens by 0.15 Å, and its bond to K, of 2.43 Å, shortens by 0.03 Å. The O moves 0.26 Å out of the plane of those three.", "At a charge of −1 it or the atoms near it can rearrange, but the best such structure that was found misses being stable by 0.39 eV where it comes nearest: it has 6 O at 2.32 to 2.53 Å, where Zr had 6 O at 2.10 Å, and lies 0.5 Å off the site, and one O atom has moved 1.2 Å off its site, and two O have formed a bond of 1.48 Å.", "These energies put the crystal 53 meV per atom above its competing phases of other formulas, so it is taken as level with them, which narrows the chemical potentials' range or fixes them.", "At a charge of −2 the defect can capture an electron from the conduction-band bottom, which frees 4.20 eV. The atoms then move, by 4.2 amu^½ Å in mass-weighted distance, and give 1.44 eV to phonons, so the emission peaks at 2.75 eV. Of that relaxation, 0.42 eV is the correction for the cell's size, mostly for the ions' polarisation beyond it. The motion and its forces are only those within the cell. By the forces that set off that motion, the phonons' mean energy is 52 meV, and so the Huang–Rhys factor is 28. That makes the band 0.64 eV wide at half its height in the cold, and 0.74 eV at 300 K. The two states' parabolas cross 1.3 eV up, which is the classical barrier to capture without light. Any error in HSE06's gap passes into these energies. Stiff modes rule the phonons' mean energy, so the Huang–Rhys factor is a lower bound. The electron is taken from its band's edge, though by this method it first traps itself in this crystal, by 0.37 eV, which would lower the zero-phonon line by as much. In our tests of an earlier version of this method in GaN, emission peaks were 0.15 to 0.9 eV too low, or 4 to 26% of its gap.", "These further numbers aren't settled. A state at a charge of 0 isn't counted, since this method can't put a further, loosely held hole on the same footing as the trapped first one. If it is counted, then by r²SCAN's own states, at +1, 0, −1 and −3, without the trapped one, (+1/0) lies 0.67 eV above the valence-band top, (0/−3) lies 0.95 eV above the valence-band top and the metastable (0/−1) lies 1.33 eV above the valence-band top.", "By this method a hole also traps itself in the perfect crystal, by 0.34 eV, so no more than the rest of its depth binds it to the defect. Whether a charge more positive than 0 is stable isn't known, since that turns on an energy that this method can't give.", "These numbers aren't settled, and are only for information. The charges that came out stable are +1, −2 and −3. With the Fermi level at the valence-band top, the formation energy came out at 6.21 eV at a charge of +1 and 8.18 eV or less at 0. A bound isn't a run's energy, but that of the next charge with a weakly bound carrier added. Counted from the valence-band top, the runs put the level (+1/−2) at 0.81 eV.", "O₂ is taken as no richer than at 1000 K and 1 bar, and all else is at 0 K. With the Fermi level less than 2.06 eV below the conduction-band bottom its energy is below zero, so it would form until it had pushed the Fermi level back. No growth is in equilibrium with so unstable a crystal. ", "HSE06 often makes so wide a gap too narrow, by a few tenths of an eV or, in the widest, by over 2 eV, so levels may lie further from one edge or both than is given, and one just inside the true gap may be missed. The edges' error also passes into the formation energies of charged states, and of those with a shallow or localised carrier.", "The chemical potentials rest on energies at 0 K in r²SCAN, by our DFT code, of the elements, the host and any competing phases, each relaxed within its symmetry and searched for lower magnetic states in small cells. Those phases were picked from lists of known and predicted crystals by earlier calculations and learned potentials' estimates, so one may have been missed. Unmeasured cells that seem to be only the host with a little of the guest weren't counted.", "Between the charges +1 and −3 this K's Bader charge changes by only 0.02 e, so the carriers that make that difference probably lie mostly on the host's atoms.", "This K has no valence electron left to give once the defect's charge is −3, so at +1 the further holes are on the host's atoms."], "on HSE06": ["Our DFT code then relaxed the perfect cell and six of the defect's structures in HSE06, on the same lattice. The perfect cell's atoms moved by up to 0.01 Å, which gained 0.09 eV, and the defect's structures were given the same moves beforehand. The valence-band top and the gap of 5.36 eV are HSE06's by our DFT code for the crystal's own cell, whose atoms were relaxed likewise, but on a k-mesh and with its symmetry kept. That widened the gap by 0.06 eV.", "At each structure's end our DFT code searched for a lower electronic state, with the net spin free. The atoms were held in that search, so it can miss a state that is lower only once they have moved. For the states that count it found none more than 0.03 eV lower.", "At a charge of +1 the defect was also relaxed from this hybrid's state at a charge of 0, with a further hole put on another O nearby, which gave no clearly lower state with that hole trapped.", "With r²SCAN, VASP also relaxed the states that are stable or nearly so in a larger supercell, of 144 atoms whose images lie 13.7 Å apart, and corrected them likewise. That changed their energies by −0.08 eV at +1, −0.13 eV at −1, −0.03 eV at −2 and +0.06 eV at −3. HSE06 wasn't run in that cell, and its energies at those charges are given the same changes. Any other charge takes the change of the nearest one that was repeated without a trapped carrier. Where its own hole is spread and not trapped, that state takes the change of the one without it.", "As the Fermi level rises through the gap, the defect's charge goes from +1 to 0, then −3. (+1/0) lies 0.83 eV above the valence-band top and 4.52 eV below the conduction-band bottom. (0/−3) lies 1.07 eV above the valence-band top and 4.29 eV below the conduction-band bottom. It takes more than one electron at once (negative U), and there the charge −1 lies 0.36 eV higher and −2 lies 0.18 eV higher.", "Counting from the valence-band top, the study from r²SCAN's energies, in HSE06's gap of 5.30 eV on r²SCAN's structure, has (+1/−2) unsettled at 0.81 eV; (−2/−3) at 1.10 eV. That study's energy at a charge of −2 isn't plain r²SCAN's, whose self-interaction tends to spread a carrier. The trapped hole's energy is taken from its orbital, as calculated in the same structure without that carrier. Not all of that study's levels are settled.", "At a charge of −3, it has 6 O at 2.33 to 2.44 Å, where Zr had 6 O at 2.10 Å. At a charge of 0, with one unpaired electron and 84% of the atoms' spin on two O, it has 6 O at 2.31 to 2.56 Å, where Zr had 6 O at 2.10 Å, and lies 0.5 Å off the site, and one O atom has moved 1.5 Å off its site, and two O have formed a bond of 1.31 Å. At a charge of +1, it has 6 O at 2.36 to 2.57 Å, where Zr had 6 O at 2.10 Å, and lies 0.4 Å off the site, and one O atom has moved 1.7 Å off its site, and two O have formed a bond of 1.36 Å.", "The defect's own relaxation in HSE06 gained 0.17 eV at +1, 0.13 eV at 0, 0.02 eV at −1, 0.02 eV at −2 and 0.01 eV at −3. With self-interaction taken out, the study in r²SCAN traps a hole 1.10 eV from the valence-band top, at a charge of −2. Methods can differ by half an eV or more on such a carrier, even on one structure.", "The following capture's numbers are only for information, and aren't settled, since one of its two states isn't counted as stable. At a charge of 0 the defect can capture an electron from the conduction-band bottom, which frees 3.93 eV. The atoms then move, by 4.2 amu^½ Å in mass-weighted distance, and give 1.65 eV to phonons, so the emission peaks at 2.28 eV. Of that relaxation, 0.36 eV is the correction for the cell's size, mostly for the ions' polarisation beyond it. The motion and its forces are only those within the cell. By the forces that set off that motion, the phonons' mean energy is 91 meV, and so the Huang–Rhys factor is 18. That makes the band 0.91 eV wide at half its height in the cold, and 0.94 eV at 300 K. The two states' parabolas cross 0.78 eV up, which is the classical barrier to capture without light. Any error in HSE06's gap passes into these energies. This capture is at the level (0/−1), 1.43 eV above the valence-band top and 3.93 eV below the conduction-band bottom. That isn't among the levels above, since the state at a charge of −1 misses being stable by 0.36 eV where it comes nearest. In that state, it has 6 O at 2.33 to 2.54 Å, where Zr had 6 O at 2.10 Å, and lies 0.5 Å off the site, and one O atom has moved 1.2 Å off its site, and two O have formed a bond of 1.45 Å.", "HSE06 often makes so wide a gap too narrow, by a few tenths of an eV or, in the widest, by over 2 eV, so levels may lie further from one edge or both than is given, and one just inside the true gap may be missed.", "The search didn't go past a charge of +1, at which two O are bonded to each other. Such a state can often take a further hole, so a higher charge may be stable.", "The search can miss holes that are trapped on separate anions, and the hybrid was given a further start for them only where its notes say so, on one choice of atoms. So a state with several holes may lie lower than any here, by some tenths of an eV or more, which would move or add levels on the valence band's side.", "This K has no valence electron left to give once the defect's charge is −3, so at +1 the further holes are on the host's atoms."], "on DD-RSH-CAM": ["Our DFT code then relaxed the perfect cell and six of the defect's structures in DD-RSH-CAM, on the same lattice. The perfect cell's atoms moved by up to 0.02 Å, which gained 0.13 eV, and the defect's structures were given the same moves beforehand. The valence-band top and the gap of 6.52 eV are DD-RSH-CAM's by our DFT code for the crystal's own cell, whose atoms were relaxed likewise, but on a k-mesh and with its symmetry kept. That widened the gap by 0.09 eV. DD-RSH-CAM's share of exact exchange falls from 100% at short range to 22% at long range, which is the inverse of the crystal's electronic permittivity, and is half way between at 0.3 Å. Where a band edge is made of d levels whose shell isn't full, DD-RSH-CAM's gap can be far too wide: by 1 to 3 eV in the monoxides from MnO to NiO (Liu et al., 2020, J. Phys.: Condens. Matter 32, 015502). In our tests it is 0.7 eV too wide in TiO₂, whose shell is empty, and in LiCoO₂, whose cobalt has no moment, it is 6.5 eV where HSE06 gives 4.2.", "At each structure's end our DFT code searched for a lower electronic state, with the net spin free. The atoms were held in that search, so it can miss a state that is lower only once they have moved. For the states that count it found none more than 0.03 eV lower.", "At a charge of +1 the defect was also relaxed from this hybrid's state at a charge of 0, with a further hole put on another O nearby, which gave the state that counts, whose gain on relaxing is from there. It takes the larger supercell's change at 0, whatever is said of its own charge.", "With r²SCAN, VASP also relaxed the states that are stable or nearly so in a larger supercell, of 144 atoms whose images lie 13.7 Å apart, and corrected them likewise. That changed their energies by −0.08 eV at +1, −0.13 eV at −1, −0.03 eV at −2 and +0.06 eV at −3. DD-RSH-CAM wasn't run in that cell, and its energies at those charges are given the same changes. Any other charge takes the change of the nearest one that was repeated without a trapped carrier. Where its own hole is spread and not trapped, that state takes the change of the one without it.", "As the Fermi level rises through the gap, the defect's charge goes from +1 to 0, then −2, then −3. (+1/0) lies 1.76 eV above the valence-band top and 4.76 eV below the conduction-band bottom. (0/−2) lies 1.82 eV above the valence-band top and 4.70 eV below the conduction-band bottom. It takes more than one electron at once (negative U), and there the charge −1 lies 0.47 eV higher. (−2/−3) lies 1.88 eV above the valence-band top and 4.64 eV below the conduction-band bottom.", "Counting from the valence-band top, the study from r²SCAN's energies, in HSE06's gap of 5.3 eV, has (+1/−2) unsettled at 0.81 eV; (−2/−3) at 1.10 eV. That puts (−2/−3) 4.20 eV below HSE06's conduction-band bottom. That study's energy at a charge of −2 isn't plain r²SCAN's, whose self-interaction tends to spread a carrier. The trapped hole's energy is taken from its orbital, as calculated in the same structure without that carrier. Not all of that study's levels are settled.", "At a charge of −3, it has 6 O at 2.35 to 2.45 Å, where Zr had 6 O at 2.09 Å. At a charge of −2, with one unpaired electron and 82% of the atoms' spin on one O, it has 6 O at 2.34 to 2.51 Å, where Zr had 6 O at 2.09 Å. At a charge of 0, with one unpaired electron and 88% of the atoms' spin on two O, it has 6 O at 2.31 to 2.56 Å, where Zr had 6 O at 2.09 Å, and lies 0.4 Å off the site, and one O atom has moved 1.5 Å off its site, and two O have formed a bond of 1.29 Å. At a charge of +1, with two unpaired electrons and 84% of the atoms' spin on three O, it has 6 O at 2.30 to 2.62 Å, where Zr had 6 O at 2.09 Å, and lies 0.5 Å off the site, and one O atom has moved 1.4 Å off its site, and two O have formed a bond of 1.29 Å.", "The defect's own relaxation in DD-RSH-CAM gained 0.88 eV at +1, 0.25 eV at 0, 0.07 eV at −1, 0.08 eV at −2 and 0.03 eV at −3. With self-interaction taken out, the study in r²SCAN traps a hole 1.10 eV from the valence-band top, at a charge of −2. Methods can differ by half an eV or more on such a carrier, even on one structure.", "The following capture's numbers are only for information, and aren't settled, since one of its two states isn't counted as stable. At a charge of 0 the defect can capture an electron from the conduction-band bottom, which frees 4.23 eV. The atoms then move, by 4.0 amu^½ Å in mass-weighted distance, and give 1.82 eV to phonons, so the emission peaks at 2.41 eV. Of that relaxation, 0.38 eV is the correction for the cell's size, mostly for the ions' polarisation beyond it. The motion and its forces are only those within the cell. By the forces that set off that motion, the phonons' mean energy is 95 meV, and so the Huang–Rhys factor is 19. That makes the band 0.98 eV wide at half its height in the cold, and 1.00 eV at 300 K. The two states' parabolas cross 0.80 eV up, which is the classical barrier to capture without light. Any error in DD-RSH-CAM's gap passes into these energies. This capture is at the level (0/−1), 2.29 eV above the valence-band top and 4.23 eV below the conduction-band bottom. That isn't among the levels above, since the state at a charge of −1 misses being stable by 0.47 eV where it comes nearest. In that state, it has 6 O at 2.32 to 2.54 Å, where Zr had 6 O at 2.09 Å, and lies 0.4 Å off the site, and one O atom has moved 1.3 Å off its site, and two O have formed a bond of 1.43 Å.", "The search can miss holes that are trapped on separate anions, and the hybrid was given a further start for them only where its notes say so, on one choice of atoms. So a state with several holes may lie lower than any here, by some tenths of an eV or more, which would move or add levels on the valence band's side.", "A further hole began with its spin parallel to the others. "]}, "run_times": ["HSE06 single point, with a search for lower states, in our DFT code, 2 runs (72 atoms): 257 to 493 s each on 8 vCPUs (AMD EPYC, Intel Xeon).", "HSE06 relaxation, with a search for lower states, in our DFT code, 7 runs (72 atoms): 308 to 3,786 s each on 8 vCPUs (AMD EPYC, Intel Xeon).", "HSE06 band edges of the host in our DFT code (6 atoms): 9 s on 16 vCPUs (AMD EPYC).", "HSE06 relaxation of the host's own cell in our DFT code (6 atoms): 38 s on 8 vCPUs (Intel Xeon).", "HSE06 band edges of the host in our DFT code (6 atoms): 15 s on 8 vCPUs (AMD EPYC).", "DD-RSH-CAM single point, with a search for lower states, in our DFT code, 2 runs (72 atoms): 384 to 762 s each on 8 vCPUs (AMD EPYC).", "DD-RSH-CAM relaxation, with a search for lower states, in our DFT code, 7 runs (72 atoms): 475 to 5,629 s each on 8 vCPUs (AMD EPYC, Intel Xeon).", "DD-RSH-CAM band edges of the host in our DFT code (6 atoms): 15 s on 16 vCPUs (AMD EPYC).", "DD-RSH-CAM relaxation of the host's own cell in our DFT code (6 atoms): 37 s on 8 vCPUs (AMD EPYC).", "DD-RSH-CAM band edges of the host in our DFT code (6 atoms): 45 s on 8 vCPUs (Intel Xeon).", "HSE06 single point of a reference in our DFT code, 2 runs (1 to 2 atoms): 16 to 41 s each on 8 vCPUs (AMD EPYC).", "r²SCAN single point, with a search for lower states, in our DFT code, 4 runs (72 atoms): 44 to 80 s each on 8 vCPUs (AMD EPYC).", "r²SCAN single point of a reference in our DFT code, 2 runs (1 to 2 atoms): 4 to 8 s each on 8 vCPUs (AMD EPYC)."]}